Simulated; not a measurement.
{"formula": "NiAuGa4", "space_group": "P4/mmm", "property": "Mössbauer parameters", "of": {"nucleus": "197Au"}, "method": {"name": "r²SCAN", "program": "dft", "known_error": "Those of linear gold(I) were 11 to 38% too small, and those of square-planar gold(III) up to 1.9 mm/s off, most of all where the measured one is near zero."}, "notes": ["Spin–orbit coupling is left out, which can move the gradients at and beside Au. In our tests it moved some heavy elements' by next to nothing, and Bi's in Bi₂Se₃ by over half.", "The line was fitted to shifts from −1.47 to +2.45 mm/s, so one outside that range may be further off."], "values": {"sites": {"Au": {"isomer_shift_mm_per_s": null, "quadrupole_splitting_mm_per_s": -1.43, "Vzz_1e21_V_per_m2": -13.5, "asymmetry": 0, "Vzz_axis": "along c"}}}, "structure": {"cell": {"a": 4.008, "c": 6.237}, "sites": [["Ni", "1a", 0, 0, 0], ["Au", "1d", 0.5, 0.5, 0.5], ["Ga", "4i", 0, 0.5, 0.2188]], "relaxed_in": "r²SCAN", "starting_structure": "a calculated one from the Alexandria database"}, "ground_state": {"method": "r²SCAN", "program": "dft", "energy_above_hull_meV_per_atom": 9, "magnetic_order": "none"}, "notes_on_the_results": {"notes": ["The parameters are for atoms at rest. Velocities are for the γ ray of 77.3 keV. The splitting has the sign of eQVzz, for the ground level's tabulated quadrupole moment Q of +547 mb (Stone, IAEA, INDC(NDS)-0833, 2021).", "At Au the isomer shift comes out as +4.49 mm/s.", "By Löwdin's projections in the DFT code, Au's d orbitals hold 9.51 electrons, and dxy + dx²−y² − (dxz + dyz)/2 − dz² is +0.05, with z along the axis of Vzz. These counts move charge from anions to cations, so they compare only between sites with like neighbours, and to about 0.03 electron. A positive imbalance makes Vzz more positive, but uneven p orbitals, which aren't counted, often outweigh it.", "The isomer shift is against a source in Pt, from the density at the nucleus by a straight line that is fitted to the measured shifts of 12 sites. It misses those by nearly a fifth of their range, so the shift isn't given as a value."]}, "run_times": {"this_property": ["r²SCAN single point with electric field gradients (6 atoms, 4,046 k-points): 58 s on 4 vCPUs (Intel Xeon).", "r²SCAN single point with electric field gradients on a coarser k-mesh as a check (6 atoms, 1,694 k-points): 19 s on 4 vCPUs (Intel Xeon).", "r²SCAN single point (6 atoms, 864 k-points): 15 s on 4 vCPUs (AMD EPYC).", "Together these used 6.1 vCPU-minutes."]}}